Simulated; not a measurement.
{"formula": "Cs3Tl2NpBr9", "space_group": "P-3m1", "property": "magnetic ground state among collinear orders", "method": {"name": "r²SCAN+rVV10", "program": "dft", "known_error": "On compounds of Ce, Yb and the actinides in our tests, it told rightly whether a magnet has a net moment or is an antiferromagnet in 29 of 41, and gave moments to 30 of 43 that have no magnetic order."}, "notes": ["The moments are spins alone, and a site's is that within a sphere whose radius is about 0.4 of its atom's shortest bond.", "The values with spin–orbit coupling rest on a further run, with no atom moved and the spins started along c. All the others leave it out. A small change in an actinide's spin doesn't show that the coupling matters little.", "A partly filled 5f shell has several states in r²SCAN, and a calculation can end in one that is up to 0.1 eV per atom above the lowest, with another gap and another ranking of the magnetic orders.", "The moments on neptunium are the spins alone, without the orbital moment, which opposes the spin and is usually as large or larger. The real moments on neptunium, and their order, may be quite different, or they may vanish.", "r²SCAN puts the filled 5f levels of neptunium too high and the empty ones too low, so the real gap may be much wider than r²SCAN's, as it was by 1.5 to 2 eV in our tests of three dioxides.", "The nearest spins form triangles, whose three spins can't all be opposed. So a non-collinear order, which this search leaves out, may be lower."], "caution": "Some of these results are doubtful; see the notes after them.", "structure": {"cell": {"a": 8.483, "c": 10.342}, "sites": [["Cs", "1a", 0, 0, 0], ["Cs", "2d", "1/3", "2/3", 0.2719], ["Tl", "2d", "1/3", "2/3", 0.8302], ["Np", "1b", 0, 0, 0.5], ["Br", "3e", 0.5, 0, 0], ["Br", "6i", 0.1516, 0.8484, 0.6569]], "relaxed_in": "r²SCAN+rVV10", "starting_structure": "a calculated one from the Alexandria database"}, "values": {"magnetic_order": "antiferromagnetic", "kind_of_order_is_decided_in_this_method": true, "net_moment_μB_per_formula_unit": 0.0, "site_moments_μB": {"Np": [3.02, -3.02]}, "with_spin_orbit": {"sizes_of_spin_moments_μB": {"Np": 2.86}}, "without_it_on_the_same_k_points": {"sizes_of_spin_moments_μB": {"Np": 3.02}}, "list_of_orders": [{"order": "the ground state's order (spins opposed in 2/3 of the Np–Np pairs at 8.48 Å and none at 10.34 Å)", "energy_meV_per_magnetic_atom": -2.8}, {"order": "spins opposed in none of the Np–Np pairs at 8.48 Å and all at 10.34 Å", "energy_meV_per_magnetic_atom": -2.2}, {"order": "spins opposed in 2/3 of the Np–Np pairs at 8.48 Å and all at 10.34 Å", "energy_meV_per_magnetic_atom": -2.1}, {"order": "parallel spins", "energy_meV_per_magnetic_atom": 0}]}, "ground_state": {"method": "r²SCAN+rVV10", "program": "dft", "energy_above_hull_meV_per_atom": 87}, "notes_on_the_results": {"notes": ["By their coarse meshes of k-points, the list's energies can be several meV off.", "Spins are opposed in 2/3 of the Np–Np pairs at 8.48 Å and in none at 10.34 Å. The spins form alternating (100) layers, 7.3 Å apart. With its spins parallel, the net moment is 3.00 μB per formula unit, which counts the spin outside the spheres too.", "This is the lowest state found from four collinear starts. The list's distances and energies, per Np, are from rougher runs with fewer k-points, on the structure relaxed from parallel spins. With the full k-points, and relaxed only where that promised a gain, this state lies 2.5 meV per Np below parallel spins. Relaxing this order promised next to no gain, so its structure is the one to which the parallel start relaxed.", "The ground state's band edges weren't searched for again with spin–orbit coupling, so its gap with that may be too wide."]}}